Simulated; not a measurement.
{"formula": "InTa(PO4)2(SO4)", "space_group": "Cc", "property": "point defect", "of": {"defect": "Ti on Ta's site"}, "method": {"name": "HSE06 supercell at one k-point, with the atoms held where r²SCAN left them after a search in PBEsol, and corrected for its size", "program": "VASP 6.6.1, with our DFT code for the band gap and the permittivities, and pydefect 0.10.1 for the correction", "known_error": "Only two deep acceptors' levels were checked, which were 0.06 and 0.13 eV deeper than measured; it binds localised holes less deeply than our study in r²SCAN, by up to 2 eV in the widest gaps."}, "notes": ["Charges from +1 to −2 were calculated, in a supercell of 102 atoms whose images lie 9.4 Å apart. There, at one mean-value k-point, away from Γ, VASP relaxed ten defect structures with PBEsol, and then, with r²SCAN, the best at each charge that the defect held. A relaxation stops, often at its first step in the second functional, once it is predicted to gain under 4 meV more in the first or 8 meV in the second, and that gain is counted. One that runs out of steps may have up to 50 meV left. The size correction (after Kumagai and Oba) uses a static permittivity of 7.8 to 9.2 by axis.", "Where Ti has a partly filled d or f shell, its levels are less sure, since its structures and spins come from semilocal functionals, and a hybrid too can misplace such a shell.", "Only the nearest neighbours are listed, so longer bonds may be left out.", "The remaining notes are on the crystal's structure and ground state.", "In a wide-gap oxide of Ti, V, Nb, Ta, Mo or W, the gap in r²SCAN is typically 0 to 15% below the measured edge of absorption, by our tests."], "caution": "Some of these results are doubtful; see the notes after them.", "structure": {"cell": {"a": 14.635, "b": 8.496, "c": 9.374, "beta": 121.42}, "sites": [["In", "4a", 0.0069, 0.2463, 0.0179], ["Ta", "4a", 0.2061, 0.2586, 0.6148], ["P", "4a", 0.1078, 0.4658, 0.8152], ["P", "4a", 0.4628, 0.3917, 0.8137], ["S", "4a", 0.2503, 0.0971, 0.3188], ["O", "4a", 0.0242, 0.4351, 0.1765], ["O", "4a", 0.0646, 0.3398, 0.8747], ["O", "4a", 0.0559, 0.1979, 0.4676], ["O", "4a", 0.1796, 0.2073, 0.1891], ["O", "4a", 0.1889, 0.4276, 0.4662], ["O", "4a", 0.1786, 0.3861, 0.7544], ["O", "4a", 0.2391, 0.1082, 0.4679], ["O", "4a", 0.2198, 0.0679, 0.7569], ["O", "4a", 0.3599, 0.122, 0.363], ["O", "4a", 0.3593, 0.2899, 0.7534], ["O", "4a", 0.4443, 0.4489, 0.3622], ["O", "4a", 0.4864, 0.4011, 0.6762]], "relaxed_in": "r²SCAN", "starting_structure": "a calculated one from the Materials Project"}, "values": {"host_band_gap_eV": 5.04, "stable_charges": [0, -1, -2], "further_charges_may_be_stable": true, "transition_levels": [{"charges": "0/-1", "above_valence_band_eV": 0.87, "below_conduction_band_eV": 4.17}, {"charges": "-1/-2", "above_valence_band_eV": 4.35, "below_conduction_band_eV": 0.7}]}, "ground_state": {"method": "r²SCAN", "program": "our DFT code", "energy_above_hull_meV_per_atom": 40, "magnetic_order": "none"}, "notes_on_the_results": {"notes": ["VASP then ran HSE06 on three of the defect's structures and on the perfect cell, with the atoms held. Those are the states that were stable in r²SCAN or might become so, with any other spin that lay lowest in PBEsol but that neither of the two could hold, and the hybrid hasn't tested any other charge. The valence-band top is the perfect cell's highest level, moved by r²SCAN's step from its k-point to the true top, and the gap of 5.0 eV is HSE06's by our DFT code. These values leave out spin–orbit coupling, which narrows the ground state's gap by 0.06 eV.", "As the Fermi level rises through the gap, the defect's charge goes from 0 to −1, then −2. (0/−1) lies 0.87 eV above the valence-band top and 4.17 eV below the conduction-band bottom. (−1/−2) lies 4.35 eV above the valence-band top and 0.70 eV below the conduction-band bottom. No positive state was found to be stable in the gap (but no starting structure put a second hole into the first one's distortion).", "Counting from the valence-band top, the study from r²SCAN's energies, in the same gap, has (0/−1) at 1.67 eV; (−1/−2) at 4.81 eV. That study's energy at a charge of 0 isn't plain r²SCAN's, whose self-interaction tends to spread a carrier. The trapped hole's energy is taken from its orbital, as calculated in the same structure without that carrier.", "At a charge of −1, it has 6 O at 1.87 to 2.16 Å, where Ta had 6 O at 1.90 to 2.11 Å. At a charge of −2, with one unpaired electron and 96% of the atoms' spin on one Ti, it has 6 O at 1.97 to 2.18 Å, where Ta had 6 O at 1.90 to 2.11 Å. At a charge of 0, with one unpaired electron and 58% of the atoms' spin on one O, it has 6 O at 1.84 to 2.13 Å, where Ta had 6 O at 1.90 to 2.11 Å.", "With self-interaction taken out, the study in r²SCAN traps a hole 1.67 eV from the valence-band top, at a charge of 0. Methods can differ by half an eV or more on such a carrier, even on one structure.", "In the study in r²SCAN, the last electron at a charge of −2 is bound hardly more deeply, if at all, than one that traps itself in the perfect crystal, which gains 0.93 eV with its self-interaction avoided. So it may belong or pass to the host, and that charge may not be stable. In such a compound of Ta, HSE06's gap may be too wide as well as too narrow, and the levels' depths err with it.", "The remaining notes are on the crystal's structure and ground state.", "The crystal's relaxation moved far from the starting structure."]}, "run_times": {"this_property": ["Our DFT code, r²SCAN single point (34 atoms, 24 k-points): 43 s on 4 vCPUs (Intel Xeon).", "Our DFT code, HSE06 single point with band energies (34 atoms, 16 k-points, bands at 1 k-point): 4.8 min on 16 vCPUs (Intel Xeon).", "Our DFT code, r²SCAN single point with band energies (34 atoms, 36 k-points, bands at 4 k-points): 12 s on 16 vCPUs (Intel Xeon).", "Our DFT code, r²SCAN DFPT Γ-point phonons, permittivity and Born charges with their ground state (34 atoms, 24 k-points, further k-points of its own for the field's response): 6.3 min on 16 vCPUs (Intel Xeon).", "pydefect, finite-size charge corrections, 20 runs: 2 to 9 s each on 4 vCPUs, summing to 62 s.", "Its runs, timed or not, include those on the perfect crystal, and the semilocal search for the defect's structures."]}}